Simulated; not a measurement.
{"formula": "HgCdTe2", "space_group": "Cm", "property": "refractive index and optical absorption", "method": {"name": "r²SCAN+rVV10 by independent particles, moved to HSE06's gap, without excitons, local fields, phonons or spin–orbit coupling", "program": "dft", "known_error": "In our test on PbTe, whose gap spin–orbit coupling nearly closes, this method falsely made it a solar cell of 28% efficiency."}, "notes": ["The remaining notes are on the crystal's structure and ground state.", "The ground state's two gaps alone don't show whether spin–orbit coupling has inverted the bands.", "With spin–orbit coupling a gap in r²SCAN+rVV10 is usually too narrow, unless the bands are inverted, so it needn't be nearer the real one than the gap without."], "caution": "Some of these results are doubtful; see the notes after them.", "values": {"refractive_index_at_long_wavelengths": 3.09, "electronic_permittivity": 9.57, "refractive_index_at_589_nm": 3.39, "refractive_index_at_589_nm_by_polarisation": {"at 9° from c": 3.34, "along b": 3.42, "nearly perpendicular to the bc plane": 3.41}, "birefringence_at_long_wavelengths": 0.024, "birefringence_at_589_nm": 0.079, "abbe_number": null, "onset_of_direct_absorption_at_1_per_μm_eV": 0.76, "onset_above_band_gap_eV": 0.04, "onset_of_direct_absorption_at_10_per_μm_eV": 1.98, "direct_absorption_at_589_nm_per_μm": 12, "efficiency_of_an_ideal_solar_cell_0.5_μm_thick_by_direct_absorption_percent": 23.1}, "structure": {"cell": {"a": 15.299, "b": 4.614, "c": 7.979, "beta": 100.05}, "sites": [["Hg", "2a", 0, 0, 0], ["Hg", "2a", 0.25, 0, 0.7497], ["Cd", "2a", 0.5001, 0, 0.4996], ["Cd", "2a", 0.7501, 0, 0.2491], ["Te", "2a", 0.1878, 0, 0.0629], ["Te", "2a", 0.4376, 0, 0.812], ["Te", "2a", 0.6872, 0, 0.5613], ["Te", "2a", 0.9374, 0, 0.3134]], "relaxed_in": "r²SCAN+rVV10", "starting_structure": "a calculated one from the Alexandria database"}, "ground_state": {"method": "r²SCAN+rVV10", "program": "dft", "energy_above_hull_meV_per_atom": 5, "magnetic_order": "none"}, "notes_on_the_results": {"notes": ["Spin–orbit coupling takes much of HSE06's gap, so this spectrum, which lacks it, may be far from the real one.", "Every transition is moved up by 0.41 eV, which makes the least direct gap 0.73 eV, as in HSE06. That is also its band gap.", "The transition across r²SCAN+rVV10's least direct gap, at Γ, is allowed: its Kane energy 2|p|²/m is 11.29 eV, as a mean over polarisations. That is summed over the 3 transitions within about 0.03 eV of the lowest.", "The polarisations' onsets lie close together: their spread, from where one reaches 1 per μm to where all do, is 0.01 eV.", "Up to 8 eV, the mean ε₂, smoothed, has peaks of 10 at 2.8 eV, 12 at 5.2 eV and 9.4 at 6.5 eV.", "Light of 589 nm lies above the direct gap, so the index there is the real part of a complex one, which we haven't tested and which can change fast with the wavelength. The mean index rises by 0.3321 from 656 to 486 nm, for an Abbe number of 7.2, which doesn't count, since the crystal absorbs at or near those wavelengths.", "Sunlight (AM1.5G) offers 59.2 mA/cm² above the band gap of 0.73 eV, of which a film 500 nm thick on a mirror, with no reflection at its front, absorbs 56.1. With only the radiative loss of a perfect absorber with that gap, a film's efficiency would be 23.1%. That is as uncertain as the absorption near the edge.", "The shift exceeds the gap that it corrects, so the strength of the absorption near the edge is uncertain.", "Spin–orbit coupling, which is left out, narrows the least direct gap by 0.30 eV, and may move the onsets by as much. A solar cell's efficiency could be far from this one.", "Spin–orbit coupling may invert these bands, which would make this spectrum's edge false.", "The onsets share the error of HSE06's gap. In our tests on 27 semiconductors to which it gave under 1 eV, HSE06 missed the measured gap by 0.2 eV on average.", "The remaining notes are on the crystal's structure and ground state.", "In r²SCAN+rVV10, a gap as narrow as this crystal's is often half the real one, or less."]}, "run_times": {"this_property": ["HSE06 single point (8 atoms, 64 k-points): 17 s on 16 vCPUs (AMD EPYC).", "r²SCAN+rVV10 single point with independent-particle optics, 2 runs (8 atoms, 128 k-points): 42 s (1 k-point for the optics, 12 empty bands) and 16 min (48 empty bands) on 4 vCPUs (AMD EPYC).", "Together these used 70 vCPU-minutes."]}}